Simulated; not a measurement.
{"material": "amorphous SiO₂/largely crystalline HfO₂ with an oxide layer of Eu", "family": "dipole layers between amorphous silica and largely crystalline hafnia", "design": {"dopant": "Eu", "codopant": null, "share": 50}, "added_cations_1e14_per_cm2": {"Eu": 7.26}, "method": "Learned potentials made this structure. NEP89 quenched the two films, and PET-MAD relaxed them, and then, with every mass set to 25 u, melted the middle of the stack at 5000 K, held it at 3200 K for 4.5 ps, cooled it to 1400 K in 9 ps and then to 100 K, and relaxed it. r²SCAN in VASP at 420 eV (PAW, Γ point, dipole correction) then relaxed it for up to 12 steps, towards 0.12 eV/Å. Atoms tagged 0 stayed where the potentials put them, and those tagged 2 moved as one body. A threshold shift is the vacuum step of a blank, which is the same stack with a layer of HfO₂, less this stack's. The learned potential is poor for open 4f shells, so it melted Y in place of Eu, and only the DFT relaxation tells the two apart. There Eu is trivalent, with its 4f electrons held in the core, so their levels are left out of the gap. Our DFT code has no PAW file of Eu, Gd or Yb with 4f in the core, so VASP calculated these cells. The undoped ones are our DFT code's.", "check_against_measurements": "This method missed its check: for six elements, differences between mean shifts were 0.32 V off, where 0.25 was allowed and predicting no change gives 0.44. That supports a large change's direction, and not its size. The other quantities are unchecked. No measured shift was compared for Eu.", "limits": "There is no silicon channel, gate metal or fixed charge, and the layer was put at the interface by hand. The potentials have no explicit long-range electrostatics. PET-MAD's energies favour large dipoles more than r²SCAN's do, so it probably exaggerates differences between layers. The slab's free faces can set its gap. The melt's height is fixed by an assumed volume for each oxide, which the added thickness mostly repeats.", "note": "This is one small glass. Its step scatters from glass to glass by 0.6 to 1.2 V, depending on the layer, so only the mean of many is a prediction. A state's shares are of its weight inside VASP's PAW spheres, and another division would give other shares.", "zero_of_the_shifts": "The blank only adds HfO₂ to HfO₂, which should shift nothing, yet its vacuum step lies 0.26 ± 0.05 V from that of the stack with no layer, for an unknown cause. So the zero of these shifts is unsure by about that much, and those from the blank were mostly more negative than the measured ones.", "threshold_shift_of_all_cells_V": {"mean": -0.406, "standard_error": 0.071, "cells": 128, "mean_from_the_stack_with_no_layer": -0.141}, "r2SCAN": {"vacuum_step_hafnia_less_silica_eV": -1.572, "slab_gap_eV": 4.102, "highest_filled_state_shares": {"Si": 0.01, "O": 0.93, "Hf": 0.01, "Eu": 0.05}, "lowest_empty_state_shares": {"Si": 0.01, "O": 0.2, "Hf": 0.64, "Eu": 0.14}, "threshold_shift_V": -0.212, "largest_force_left_eV_per_angstrom": 0.214, "dopants": {"Eu": {"effective_coordination_number": 5.0, "oxygen_bond_angstrom": 2.286, "share_of_its_oxygens_on_Si": 0.56, "share_of_its_oxygens_on_Hf": 0.53}}, "Si_O_Si_bridges": 39, "oxygens_on_one_Si": 18, "O_O_bonds": 0}, "structure_from_the_learned_potentials": {"cell_angstrom": [10.5, 10.5, 29.0], "elements": "Si Si Si O O Si O Si O O O O O Si O Si O Si O O O Si O O Si O O O O O Si Si Si O Si Si O Si O O O O Si O Si O O O O O Si Si O O O Si Si O O O Si O O Si O O O O O O O O O O Hf O Hf Hf Hf O O Hf O O O O O O Hf Hf O Hf Hf O O Hf Hf O O Hf Hf Hf O O O Hf O Hf O Hf Hf O O O O O Hf O O Hf O O O O O O O O O O Hf O O O O O Hf O O Hf O O O Hf Eu Eu O Eu O O O Eu Eu O Eu O O O O Eu O O O Eu", "tags": "01111111100001010101110111110010001100111110011111000000000100001001011121112222112112211221212212122121211122121112112211112121121122212122222111111111111111111111", "positions_angstrom": [[6.223, 4.49, 6.466], [5.651, 4.493, 9.377], [8.096, 2.81, 10.252], [3.7, 2.338, 12.608], [1.17, 5.341, 20.227], [2.61, 5.135, 9.969], [1.231, 4.611, 9.3], [1.848, 10.475, 15.679], [0.339, 7.395, 10.757], [4.187, 0.811, 5.815], [7.568, 8.087, 5.917], [6.368, 3.982, 7.994], [7.666, 4.291, 5.718], [3.892, 8.724, 11.737], [9.73, 7.758, 7.398], [3.233, 1.035, 11.706], [4.166, 2.169, 8.009], [8.76, 2.094, 14.894], [9.373, 4.705, 7.652], [9.475, 3.518, 15.13], [1.572, 1.029, 11.772], [0.561, 0.46, 12.984], [4.89, 8.663, 6.27], [9.838, 1.302, 13.848], [5.085, 2.179, 17.783], [5.968, 5.95, 9.947], [1.716, 1.404, 16.555], [7.016, 10.45, 10.751], [3.679, 10.112, 8.109], [10.27, 10.38, 7.126], [7.478, 0.162, 9.239], [9.988, 9.17, 8.14], [6.169, 7.696, 6.726], [6.127, 0.39, 8.291], [6.299, 7.539, 9.965], [3.361, 3.953, 12.854], [9.416, 6.224, 5.368], [9.2, 7.764, 5.863], [9.39, 3.718, 9.923], [2.63, 4.657, 11.556], [2.523, 8.99, 10.898], [6.274, 1.222, 18.466], [1.563, 8.035, 9.97], [8.571, 9.499, 8.817], [10.389, 3.931, 8.665], [5.054, 8.353, 10.674], [8.189, 1.636, 9.153], [6.568, 3.552, 10.416], [2.591, 6.746, 9.653], [8.212, 2.397, 11.79], [9.216, 4.729, 6.022], [3.746, 9.859, 6.489], [6.428, 7.874, 8.349], [5.076, 3.48, 5.86], [2.205, 9.547, 5.948], [0.645, 10.102, 5.792], [0.906, 2.618, 6.123], [0.977, 9.071, 8.76], [0.717, 1.18, 5.32], [4.013, 4.457, 9.397], [3.995, 2.358, 6.389], [5.842, 6.102, 6.428], [2.51, 2.918, 5.997], [4.596, 0.791, 8.772], [3.996, 1.068, 10.272], [0.59, 2.769, 7.743], [10.373, 3.712, 5.446], [10.053, 9.813, 12.443], [10.183, 8.895, 5.097], [7.587, 7.706, 10.891], [4.061, 10.283, 12.46], [4.775, 4.676, 13.187], [9.841, 4.622, 22.08], [1.244, 0.017, 20.313], [3.957, 8.436, 17.192], [8.573, 1.196, 16.261], [1.092, 0.487, 22.374], [6.341, 8.395, 23.47], [2.837, 3.148, 23.473], [6.341, 9.869, 22.081], [0.584, 9.559, 15.993], [8.551, 1.692, 18.306], [6.34, 1.896, 21.888], [0.835, 8.131, 19.628], [3.666, 2.284, 18.662], [4.589, 1.852, 23.846], [1.091, 1.857, 23.846], [5.84, 8.935, 17.919], [6.45, 4.436, 19.83], [9.84, 3.15, 23.473], [2.842, 9.872, 22.087], [6.351, 9.875, 19.575], [6.338, 3.147, 23.472], [3.32, 7.444, 18.823], [1.091, 7.105, 23.846], [9.844, 8.4, 23.475], [1.716, 1.153, 18.625], [2.841, 1.899, 21.887], [7.029, 9.927, 14.389], [4.59, 0.485, 22.372], [4.588, 5.733, 22.366], [9.816, 9.469, 19.714], [6.344, 7.145, 21.884], [4.535, 4.83, 20.281], [8.086, 1.852, 23.844], [8.971, 5.724, 14.997], [6.368, 6.032, 18.603], [2.68, 8.878, 20.097], [8.092, 7.102, 23.839], [1.09, 5.738, 22.37], [6.163, 5.467, 16.631], [1.087, 4.299, 23.899], [7.049, 4.743, 15.057], [2.228, 4.696, 17.762], [3.441, 9.927, 15.735], [4.589, 4.293, 23.894], [9.943, 4.213, 19.673], [9.766, 5.774, 18.46], [9.847, 1.901, 21.889], [2.841, 8.397, 23.473], [4.532, 10.015, 20.339], [5.777, 3.705, 17.893], [4.9, 6.799, 16.02], [8.181, 0.432, 20.032], [8.089, 4.294, 23.895], [7.904, 8.481, 19.992], [9.843, 9.872, 22.086], [8.644, 5.435, 12.997], [8.132, 5.552, 20.303], [6.34, 4.619, 22.081], [8.178, 6.975, 18.664], [10.207, 0.529, 18.446], [4.592, 7.1, 23.839], [2.839, 7.149, 21.886], [9.851, 7.151, 21.887], [1.224, 2.81, 19.724], [8.089, 5.734, 22.368], [2.788, 9.911, 18.302], [2.838, 4.621, 22.084], [8.09, 0.483, 22.373], [4.593, 9.542, 23.898], [8.089, 9.544, 23.898], [1.093, 9.547, 23.903], [2.72, 4.16, 19.612], [1.034, 3.691, 16.068], [7.988, 0.336, 12.571], [1.733, 0.353, 14.096], [5.182, 0.469, 14.645], [9.2, 7.637, 14.381], [9.284, 8.545, 17.895], [3.736, 7.728, 12.967], [6.957, 4.046, 12.919], [8.95, 9.232, 15.803], [8.057, 3.162, 19.632], [1.182, 6.739, 17.815], [9.927, 3.131, 17.92], [2.475, 7.448, 16.216], [4.911, 1.828, 16.243], [7.852, 6.612, 16.6], [3.3, 6.409, 14.526], [0.286, 5.689, 15.874], [2.435, 4.246, 14.191], [7.311, 2.106, 14.124], [9.262, 7.437, 12.118]]}, "structure_after_r2SCAN": {"cell_angstrom": [10.5, 10.5, 29.0], "elements": "Si Si Si O O Si O Si O O O O O Si O Si O Si O O O Si O O Si O O O O O Si Si Si O Si Si O Si O O O O Si O Si O O O O O Si Si O O O Si Si O O O Si O O Si O O O O O O O O O O Hf O Hf Hf Hf O O Hf O O O O O O Hf Hf O Hf Hf O O Hf Hf O O Hf Hf Hf O O O Hf O Hf O Hf Hf O O O O O Hf O O Hf O O O O O O O O O O Hf O O O O O Hf O O Hf O O O Hf Eu Eu O Eu O O O Eu Eu O Eu O O O O Eu O O O Eu", "tags": "01111111100001010101110111110010001100111110011111000000000100001001011121112222112112211221212212122121211122121112112211112121121122212122222111111111111111111111", "positions_angstrom": [[6.223, 4.49, 6.466], [5.735, 4.477, 9.406], [8.153, 2.718, 10.228], [3.816, 2.234, 12.527], [1.463, 4.985, 20.051], [2.654, 5.111, 9.928], [1.259, 4.59, 9.281], [2.065, 10.164, 15.495], [0.395, 7.206, 10.59], [4.187, 0.811, 5.815], [7.568, 8.087, 5.917], [6.368, 3.982, 7.994], [7.666, 4.291, 5.718], [3.897, 8.616, 11.686], [9.73, 7.758, 7.398], [3.309, 0.932, 11.671], [4.166, 2.169, 8.009], [8.914, 1.779, 14.814], [9.373, 4.705, 7.652], [9.579, 3.216, 15.132], [1.658, 0.949, 11.685], [0.717, 0.26, 12.88], [4.89, 8.663, 6.27], [10.017, 1.09, 13.748], [5.341, 1.874, 17.666], [6.17, 5.906, 9.978], [1.959, 1.054, 16.402], [6.938, 10.465, 10.678], [3.679, 10.112, 8.109], [10.27, 10.38, 7.126], [7.469, 0.161, 9.194], [9.988, 9.17, 8.14], [6.169, 7.696, 6.726], [6.127, 0.39, 8.291], [6.356, 7.525, 9.962], [3.446, 3.825, 12.746], [9.416, 6.224, 5.368], [9.2, 7.764, 5.863], [9.41, 3.691, 9.927], [2.666, 4.598, 11.512], [2.523, 8.906, 10.866], [6.548, 0.931, 18.358], [1.6, 7.972, 9.884], [8.571, 9.499, 8.817], [10.389, 3.931, 8.665], [5.056, 8.247, 10.634], [8.242, 1.601, 9.074], [6.63, 3.463, 10.4], [2.666, 6.713, 9.55], [8.307, 2.188, 11.724], [9.216, 4.729, 6.022], [3.746, 9.859, 6.489], [6.428, 7.874, 8.349], [5.076, 3.48, 5.86], [2.205, 9.547, 5.948], [0.645, 10.102, 5.792], [0.906, 2.618, 6.123], [0.977, 9.071, 8.76], [0.717, 1.18, 5.32], [4.103, 4.481, 9.421], [3.995, 2.358, 6.389], [5.842, 6.102, 6.428], [2.51, 2.918, 5.997], [4.596, 0.791, 8.772], [4.061, 1.044, 10.26], [0.59, 2.769, 7.743], [10.373, 3.712, 5.446], [10.264, 9.578, 12.327], [10.183, 8.895, 5.097], [7.621, 7.817, 10.916], [4.142, 10.161, 12.378], [4.835, 4.576, 13.097], [10.161, 4.239, 21.901], [1.503, -0.27, 20.152], [4.182, 8.186, 17.062], [8.766, 0.859, 16.17], [1.412, 0.104, 22.194], [6.661, 8.012, 23.291], [3.157, 2.766, 23.293], [6.661, 9.486, 21.902], [0.776, 9.266, 15.737], [8.848, 1.274, 18.187], [6.66, 1.514, 21.708], [1.196, 7.794, 19.676], [3.93, 1.973, 18.548], [4.909, 1.469, 23.666], [1.41, 1.474, 23.666], [6.108, 8.739, 17.681], [6.758, 4.076, 19.666], [10.16, 2.768, 23.293], [3.162, 9.489, 21.907], [6.644, 9.548, 19.38], [6.657, 2.764, 23.293], [3.683, 7.204, 18.721], [1.411, 6.722, 23.667], [10.164, 8.017, 23.295], [1.833, 0.861, 18.45], [3.161, 1.516, 21.708], [7.288, 9.556, 14.295], [4.91, 0.102, 22.193], [4.908, 5.351, 22.186], [10.131, 9.022, 19.596], [6.664, 6.762, 21.704], [4.856, 4.483, 20.128], [8.406, 1.469, 23.664], [9.167, 5.38, 14.917], [6.671, 5.698, 18.499], [3.011, 8.631, 19.929], [8.411, 6.719, 23.66], [1.41, 5.356, 22.19], [6.324, 5.252, 16.55], [1.406, 3.916, 23.72], [7.209, 4.434, 15.052], [2.54, 4.328, 17.638], [3.639, 9.603, 15.56], [4.909, 3.91, 23.714], [10.301, 3.739, 19.583], [10.01, 5.145, 18.23], [10.166, 1.518, 21.71], [3.161, 8.015, 23.293], [4.858, 9.728, 20.166], [6.025, 3.407, 17.757], [5.034, 6.534, 15.904], [8.484, 0.049, 19.89], [8.409, 3.912, 23.716], [8.19, 8.113, 19.705], [10.163, 9.489, 21.906], [8.742, 5.108, 12.946], [8.451, 5.165, 20.156], [6.66, 4.236, 21.901], [8.541, 6.504, 18.522], [10.427, -0.026, 18.232], [4.912, 6.717, 23.66], [3.159, 6.766, 21.706], [10.171, 6.768, 21.707], [1.564, 2.466, 19.704], [8.409, 5.351, 22.189], [3.012, 9.656, 18.162], [3.157, 4.238, 21.904], [8.41, 0.101, 22.193], [4.913, 9.159, 23.718], [8.409, 9.161, 23.719], [1.413, 9.164, 23.723], [3.055, 3.78, 19.471], [1.278, 3.351, 15.941], [8.164, -0.018, 12.42], [1.938, 0.123, 13.933], [5.422, 0.153, 14.503], [9.44, 7.269, 14.26], [9.878, 7.892, 17.828], [3.719, 7.617, 12.905], [6.988, 3.755, 12.915], [9.149, 8.799, 15.751], [8.378, 2.814, 19.4], [1.396, 6.404, 17.823], [10.426, 2.502, 17.892], [2.618, 7.266, 16.23], [5.133, 1.518, 16.134], [8.066, 6.362, 16.484], [3.243, 6.226, 14.448], [0.525, 5.402, 15.67], [2.522, 3.996, 14.085], [7.451, 1.753, 14.068], [9.34, 7.108, 12.008]]}, "run_times": ["melt and quench of 2 cells with the learned potential PET-MAD, 64 runs (164 atoms): 2,331 to 5,099 s each on 4 vCPUs (AMD EPYC, Intel Xeon).", "r²SCAN relaxation in VASP, 128 runs (164 atoms): 930 to 4,250 s each on 16 vCPUs (AMD EPYC, Intel Xeon).", "HSE06 single point in VASP, 4 runs (164 atoms): 1,273 to 1,551 s each on 16 vCPUs (AMD EPYC)."]}